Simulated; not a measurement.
{"formula": "Ba3Sr2CaS6", "space_group": "C2/m", "property": "large polarons", "method": {"name": "r²SCAN+rVV10, by Fröhlich's model and Feynman's solution of it, from the band masses, the Born charges and the vibrations at Γ, with the response to a field in r²SCAN", "program": "dft", "known_error": "In our tests on six simple semiconductors and halides, the electrons' coupling lay within 20% of the value that follows from measurements in five (listed by Devreese, arXiv:cond-mat/0004497) and was half of it in CuCl (whose measured phonon we took from memory), and holes, edges of d or f bands and compounds of Pb, Bi or Po weren't tested."}, "notes": ["Masses are in electron masses, at the polar phonons' energy from each band edge, and α is the Fröhlich coupling. The model leaves out short-range forces, which can trap a carrier whatever its α.", "Here k is in the reciprocal vectors of the cell that is given.", "The remaining notes are on the crystal's structure and ground state.", "The gap in r²SCAN+rVV10 is typically 20 to 30% too narrow, by our tests."], "caution": "Some of these results are doubtful; see the notes after them.", "values": {"electron_frohlich_coupling": null, "electron_polaron_binding_meV": null, "electron_polaron_mass_m_e": null, "hole_frohlich_coupling": 2.55, "hole_polaron_binding_meV": 91, "hole_polaron_mass_m_e": 1.4, "mean_longitudinal_polar_phonon_meV": 35}, "structure": {"cell": {"a": 7.521, "b": 13.022, "c": 7.551, "beta": 109.41}, "sites": [["Ba", "2a", 0, 0, 0], ["Ba", "4g", 0, 0.3325, 0], ["Sr", "4h", 0, 0.1666, 0.5], ["Ca", "2d", 0, 0.5, 0.5], ["S", "4i", 0.2517, 0, 0.7317], ["S", "8j", 0.2397, 0.3373, 0.731]], "relaxed_in": "r²SCAN+rVV10", "starting_structure": "a calculated one from the Alexandria database"}, "ground_state": {"method": "r²SCAN+rVV10", "program": "dft", "energy_above_hull_meV_per_atom": 30, "magnetic_order": "none"}, "notes_on_the_results": {"notes": ["ε∞ is 4.46 and ε₀ is 11.8, and 1/ε∞ − 1/ε₀, as a mean over directions, is 0.140. The longitudinal polar modes that screen most lie at about 35 meV.", "Electrons, at the zone-boundary point k = (0.5, 0.5, −0.5): the conductivity mass is 0.43, and α uses ⟨√m⟩² = 0.47. Summed over the polar modes, α is 1.92, and with a mean phonon of 35 meV the length √(ħ/2mω) is 15.3 Å. The polaron is bound by 67.9 meV, and its mass is 0.66. With the band's anisotropy, the coupling is taken to add to the polaron's mass as α = 2.13 would in a round band. By direction and band, the masses run from about 0.32 to 1.2 or more, so one mass stands for them only roughly. None of these numbers for the electrons counts as a value, since in r²SCAN+rVV10 another valley at the zone-boundary point k = (0, 1, 0), or a flat stretch of the band, lies within 0.05 eV of their edge, and the model leaves that out.", "Holes, at Γ: the conductivity mass is 0.78, and α uses ⟨√m⟩² = 0.84, over 3 bands. Summed over the polar modes, α is 2.55, and with a mean phonon of 35 meV the length √(ħ/2mω) is 11.5 Å. The polaron is bound by 91.1 meV, and its mass is 1.4. The bands' mixing, which is left out, would make the polaron heavier. By direction and band, the masses run from about 0.29 to 2.0 or more, so one mass stands for them only roughly."]}, "run_times": {"this_property": ["r²SCAN+rVV10 finite-difference Γ-point phonons with their ground state (12 atoms, 36 k-points): 78 s on 16 vCPUs (Intel Xeon).", "r²SCAN DFPT permittivity and Born charges with their ground state (12 atoms, 36 k-points, further k-points of its own for the field's response): 27 s on 16 vCPUs (Intel Xeon).", "r²SCAN+rVV10 single point with band energies, 2 runs (12 atoms, 3×3×3 k-mesh): 12 s (bands at 189 k-points) and 14 s (bands at 105 k-points) on 16 vCPUs (Intel Xeon).", "r²SCAN+rVV10 single point with band energies, 2 runs (12 atoms, 3×3×3 k-mesh, bands at 5 k-points): 12 to 13 s each on 4 vCPUs (Intel Xeon).", "Together these used 37 vCPU-minutes."]}}